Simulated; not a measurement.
{"formula": "ZnInON", "space_group": "Pca2_1", "property": "Bader charges", "method": {"name": "r²SCAN, with Bader's analysis of the density", "program": "our DFT code", "known_error": "In our tests on over 100 crystals, our DFT code's and VASP's mean charges of an element differed by 0.01 e in the median, and by about 0.3 e at most, in perchlorates, where our DFT code's match a calculation with all the electrons."}, "notes": ["A Bader charge is not an oxidation state: in a salt it's usually smaller, and in an alloy it also counts how the atoms share the space.", "Our own script averages the atoms' charges, and gives any maximum of the density on a bond between two like atoms of a non-metal or metalloid to those atoms.", "The remaining notes are on the crystal's structure and ground state.", "The gap of an oxide of Zn, Cd, In or tetravalent Sn in r²SCAN is often half the real one."], "structure": {"cell": {"a": 5.875, "b": 6.817, "c": 5.464}, "sites": [["Zn", "4a", 0.0842, 0.1222, 0], ["In", "4a", 0.0801, 0.6324, 0.0019], ["O", "4a", 0.0925, 0.1096, 0.6263], ["N", "4a", 0.0721, 0.6387, 0.6116]], "relaxed_in": "r²SCAN", "starting_structure": "a calculated one from the Open Quantum Materials Database"}, "values": {"mean_charges_e": {"Zn": 1.22, "In": 1.61, "O": -1.29, "N": -1.55}, "mean_basin_volumes_Å3": {"Zn": 11.1, "In": 14.9, "O": 13.8, "N": 14.9}}, "ground_state": {"method": "r²SCAN", "program": "our DFT code", "energy_above_hull_meV_per_atom": 33, "magnetic_order": "none"}, "run_times": {"this_property": ["Our DFT code, r²SCAN single point with Bader charges (16 atoms, 200 k-points): 48 s on 4 vCPUs (AMD EPYC)."]}}